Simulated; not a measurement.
{"formula": "BaHf15O31", "space_group": "P1", "property": "band gap", "method": {"name": "HSE06, without phonons or spin–orbit coupling, but for the values that name the coupling", "program": "dft", "known_error": "In our tests on crystals other than halides to which it gave 4 to 6 eV, HSE06 missed 14 measured band gaps by 0.4 eV on average, nearly always too narrow, and 28 edges of absorption by as much, either way."}, "notes": ["Whether the gap is direct is left open, since the calculated cell is nearly 4 copies of a smaller one, whose bands it folds together.", "The change that spin–orbit coupling makes to the gap is from HSE06 made self-consistent with it."], "structure": {"cell": {"a": 6.923, "b": 7.924, "c": 10.324, "alpha": 89.84, "beta": 89.29, "gamma": 87.43}, "sites": [["Ba", "1a", -0.0027, 0.0059, 0.0031], ["Hf", "1a", 0.2227, 0.7656, 0.2707], ["Hf", "1a", 0.233, 0.7459, 0.7498], ["Hf", "1a", 0.2353, 0.3298, 0.2984], ["Hf", "1a", 0.2357, 0.3285, 0.8072], ["Hf", "1a", 0.4611, 0.0271, 0.5502], ["Hf", "1a", 0.4773, 0.0281, 0.0622], ["Hf", "1a", 0.4882, 0.5879, 0.0178], ["Hf", "1a", 0.4949, 0.5731, 0.5069], ["Hf", "1a", 0.6999, 0.83, 0.791], ["Hf", "1a", 0.7224, 0.2699, 0.7695], ["Hf", "1a", 0.7262, 0.2737, 0.2606], ["Hf", "1a", 0.7374, 0.8338, 0.3029], ["Hf", "1a", 0.9683, 0.5137, 0.5537], ["Hf", "1a", 0.9695, 0.5161, 0.0502], ["Hf", "1a", 0.9806, 0.0805, 0.5165], ["O", "1a", 0.0099, 0.3067, 0.1718], ["O", "1a", 0.0134, 0.8917, 0.3857], ["O", "1a", 0.0174, 0.2872, 0.6612], ["O", "1a", 0.185, 0.5697, 0.9068], ["O", "1a", 0.186, 0.9556, 0.6386], ["O", "1a", 0.1895, 0.5525, 0.4101], ["O", "1a", 0.2362, 0.9704, 0.1658], ["O", "1a", 0.2618, 0.1459, 0.4376], ["O", "1a", 0.2653, 0.546, 0.1522], ["O", "1a", 0.2676, 0.5337, 0.6483], ["O", "1a", 0.2913, 0.1513, 0.9345], ["O", "1a", 0.4215, 0.8083, 0.9002], ["O", "1a", 0.4421, 0.2077, 0.6844], ["O", "1a", 0.4442, 0.8047, 0.4063], ["O", "1a", 0.4462, 0.2313, 0.1784], ["O", "1a", 0.5053, 0.7849, 0.6535], ["O", "1a", 0.5181, 0.3948, 0.3759], ["O", "1a", 0.5174, 0.4139, 0.8718], ["O", "1a", 0.5326, 0.7811, 0.1573], ["O", "1a", 0.6711, 0.0505, 0.896], ["O", "1a", 0.6885, 0.06, 0.4167], ["O", "1a", 0.6939, 0.4562, 0.6299], ["O", "1a", 0.6959, 0.4599, 0.1226], ["O", "1a", 0.741, 0.0438, 0.1695], ["O", "1a", 0.7679, 0.0336, 0.6592], ["O", "1a", 0.7695, 0.6435, 0.4387], ["O", "1a", 0.7738, 0.6801, 0.9421], ["O", "1a", 0.9336, 0.3089, 0.4139], ["O", "1a", 0.9377, 0.3285, 0.8996], ["O", "1a", 0.9452, 0.7107, 0.7015], ["O", "1a", 0.9495, 0.7207, 0.1812]], "relaxed_in": "r²SCAN", "starting_structure": "a calculated one from the Open Quantum Materials Database"}, "values": {"band_gap_eV": 4.92, "gap_type": null, "least_direct_gap_eV": null, "band_gap_with_spin_orbit_eV": 4.91}, "ground_state": {"method": "r²SCAN", "program": "dft", "energy_above_hull_meV_per_atom": 91, "band_gap_eV": 3.91, "band_gap_with_spin_orbit_eV": 3.9, "magnetic_order": "none"}, "run_times": {"this_property": ["HSE06 single point with band energies (47 atoms, 12 k-points, bands at 7 k-points): 3.1 min on 32 vCPUs (Intel Xeon).", "HSE06 single point (47 atoms, 8 k-points): 55 s on 16 vCPUs (AMD EPYC).", "HSE06+SOC single point (47 atoms, 8 k-points): 8.0 min on 32 vCPUs (AMD EPYC).", "Together these used 6.1 vCPU-hours."]}}